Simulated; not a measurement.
{"formula": "La3Al5", "space_group": "Cmcm", "property": "relaxed structure and formation energy", "method": {"name": "r²SCAN", "program": "dft", "known_error": "On alloys and other crystals with few anions or none in our tests, it missed measured formation enthalpies by 0.05 eV per atom and volumes by 1.5% on average. Its competing phases and elements may have used any of our builds. Put on one zero, their energies agreed within 0.13 meV per atom in nine of ten, but about one magnetic run in fifty ended in another state."}, "notes": ["A learned potential took the relaxation's first steps, and DFT finished it. No distortion of lower symmetry was looked for, except any that an order of spins or orbitals brings, so the crystal may be unstable against one.", "The hull is built from a list of measured and predicted phases of these elements, in the same method. Most of those were relaxed by a learned potential and then loosely by DFT, which in a few left the potential's cell as it was.", "The states at the Fermi level are averaged over about 0.1 eV.", "A label such as La1 counts that element's sites, in the structure's order.", "The formation energy is relative to double hcp La and fcc Al.", "Our list of phases has no other structure of this formula, so none was compared."], "structure": {"cell": {"a": 10.304, "b": 8.303, "c": 9.808}, "sites": [["La", "4c", 0, 0.1398, 0.25], ["La", "8e", 0.2902, 0, 0], ["Al", "4c", 0, 0.5317, 0.25], ["Al", "8f", 0, 0.2092, 0.5813], ["Al", "8g", 0.2012, 0.7656, 0.25]], "relaxed_in": "r²SCAN", "before_relaxation": {"source": "a guess, made by putting other elements into another crystal's structure, and relaxing or resizing it with learned potentials", "space_group": "Cmcm", "cell": {"a": 10.147, "b": 8.197, "c": 10.052}, "sites": [["La", "4c", 0, 0.1466, 0.25], ["La", "8e", 0.2933, 0, 0], ["Al", "4c", 0, 0.5428, 0.25], ["Al", "8f", 0, 0.199, 0.5741], ["Al", "8g", 0.1958, 0.7767, 0.25]]}}, "values": {"formation_energy_eV_per_atom": -0.451, "energy_above_hull_meV_per_atom": 71, "cohesive_energy_eV_per_atom": 4.17, "band_gap_eV": 0.0, "states_at_fermi_level_per_eV_per_atom": 0.64, "unenhanced_sommerfeld_coefficient_mJ_per_K2_per_mol_of_atoms": 1.51, "density_g_per_cm3": 4.37, "volume_Å3_per_atom": 26.22, "magnetic_order": "none", "dimensions_of_bonding": 3, "is_polar": false, "nearest_neighbours_Å": {"Al–Al": 2.66, "La–Al": 3.25}, "neighbours": {"La1": "9 Al at 3.25 to 3.73 Å and 4 La at 4.04 Å", "La2": "10 Al at 3.26 to 3.55 Å and 2 La at 4.04 Å", "Al1": "4 Al (2 at 2.71 and 2 at 2.84 Å) and 5 La (1 at 3.25 and 4 at 3.28 Å)", "Al2": "3 Al (2 at 2.66 and 1 at 2.71 Å) and 6 La (1 at 3.30, 3 at 3.34 and 2 at 3.55 Å) [1 more Al at 3.31 Å]", "Al3": "3 Al (2 at 2.66 and 1 at 2.84 Å) and 6 La (5 at 3.25 to 3.30 and 1 at 3.73 Å)"}, "lowest_mixture_of_other_formulas": [{"formula": "LaAl2", "space_group": "Fd-3m", "share_of_atoms": 0.75, "formation_energy_eV_per_atom": -0.541, "structure_is_from": "the Materials Project"}, {"formula": "LaAl", "space_group": "Cmcm", "share_of_atoms": 0.25, "formation_energy_eV_per_atom": -0.466, "structure_is_from": "the Materials Project"}], "energy_above_that_mixture_meV_per_atom": 71}, "notes_on_the_results": {"notes": ["No lower state came from starting with parallel or opposed spins."]}, "run_times": {"relaxation_and_ground_state": ["The learned potential PET-MAD, first guess at the structure, which DFT may not use (16 atoms): 15 s on 4 vCPUs (AMD EPYC).", "r²SCAN single point, 2 runs (16 atoms): 13 s (96 k-points, light settings) and 32 s (32 k-points, spin-polarised) on 4 vCPUs (AMD EPYC).", "r²SCAN single point, 9 runs: from 9 s to 25 s (both of those: 16 atoms, 96 k-points, spin-polarised, light settings) on 16 vCPUs (AMD EPYC), summing to 2.4 min.", "r²SCAN relaxation (16 atoms, 96 k-points, 6 steps): 17 s on 16 vCPUs (AMD EPYC).", "r²SCAN single point with band energies (16 atoms, 108 k-points, bands at 109 k-points): 18 s on 16 vCPUs (AMD EPYC).", "Together these used 52 vCPU-minutes."]}}